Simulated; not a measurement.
{"formula": "C7H5ClN2O2", "space_group": "P-1", "property": "spin–orbit splittings at the band edges", "method": {"name": "r²SCAN with spin–orbit coupling", "program": "dft", "known_error": "In our tests on 11 semiconductors with no atom heavier than tellurium, r²SCAN's split-off energies were typically 5% under the measured ones (in Carrier and Wei, arXiv:cond-mat/0403409), while its gaps are usually too narrow, and its spin splittings have had only one test against measurement (Sakano et al., arXiv:1205.3005)."}, "notes": ["The bands, and so the gap, were made self-consistent with spin–orbit coupling, with no atom moved.", "The crystal has an inversion, which with time reversal keeps every level twofold, so no band's spins are split.", "Coordinates of k are in the reciprocal axes of the conventional cell.", "The remaining notes are on the crystal's structure and ground state.", "In a crystal of molecules, the gap in r²SCAN+rVV10 was typically 35 to 45% narrower than by G₀W₀ in our tests."], "values": {"r²SCAN_gap_without_the_coupling_eV": 2.26, "r²SCAN_gap_with_the_coupling_eV": 2.26, "valence_top_at": "zone-boundary point k = (0, 0, 0.5)", "conduction_bottom_at": "zone-boundary point k = (0.5, 0, 0.5)", "valence_spin_splitting_meV": 0, "valence_spin_splitting_coefficient_α_eV_Å": 0, "conduction_spin_splitting_meV": 0, "conduction_spin_splitting_coefficient_α_eV_Å": 0}, "structure": {"cell": {"a": 5.961, "b": 7.75, "c": 9.119, "alpha": 68.99, "beta": 73.66, "gamma": 86.26}, "sites": [["C", "2i", 0.088, 0.2248, 0.4144], ["C", "2i", 0.0854, 0.7364, 0.3459], ["C", "2i", 0.1057, 0.1869, 0.5735], ["C", "2i", 0.1181, 0.6747, 0.5974], ["C", "2i", 0.1393, 0.7369, 0.1859], ["C", "2i", 0.2356, 0.227, 0.1432], ["C", "2i", 0.2353, 0.5989, 0.7232], ["H", "2i", 0.0775, 0.1687, 0.1382], ["H", "2i", 0.1631, 0.623, 0.8384], ["H", "2i", 0.2406, 0.378, 0.0903], ["H", "2i", 0.3668, 0.5869, 0.4204], ["H", "2i", 0.3903, 0.1754, 0.0778], ["O", "2i", 0.2486, 0.1688, 0.3086], ["O", "2i", 0.4137, 0.5102, 0.7041], ["N", "2i", 0.1775, 0.7365, 0.0542], ["N", "2i", 0.2154, 0.653, 0.4499], ["Cl", "2i", 0.3195, 0.0697, 0.6533]], "relaxed_in": "r²SCAN+rVV10", "starting_structure": "a measured one from the Crystallography Open Database"}, "ground_state": {"method": "r²SCAN+rVV10", "program": "dft", "energy_above_hull_meV_per_atom": 395, "magnetic_order": "none"}, "notes_on_the_results": {"notes": ["Without the coupling, neither edge is a threefold level that lies clear of the other bands, so no split-off energy is given.", "The remaining notes are on the crystal's structure and ground state.", "Its volume ends 8% smaller than in the measured structure from which it began. The calculation leaves out thermal and zero-point expansion."]}, "run_times": {"this_property": ["r²SCAN single point, 2 runs (34 atoms): 8 s (36 k-points) and 10 s (112 k-points) on 16 vCPUs (AMD EPYC).", "r²SCAN single point with band energies, 3 runs (34 atoms, 36 k-points): from 6 s (bands at 30 k-points) to 16 s (bands at 117 k-points) on 16 vCPUs (AMD EPYC), summing to 36 s.", "r²SCAN+SOC single point with band energies (34 atoms, 36 k-points, with a search for the band edges over many further k-points): 22 s on 16 vCPUs (AMD EPYC).", "Together these used 20 vCPU-minutes."]}}